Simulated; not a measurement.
{"material": "amorphous Si₀.₈Ti₀.₂O₁.₇₁N₀.₁₉ on GaSb", "family": "amorphous insulators on silicon, germanium and other cubic channels", "design": {"channel": "GaSb", "host": "Si", "guest": "Ti", "share": 0.2, "nitrogen": 0.1}, "what": "one cell of amorphous Si₀.₈Ti₀.₂O₁.₇₁N₀.₁₉", "formula": "Ti8N8O68Si32", "method": "Quenched from the melt with the learned potential PET-MAD, which also gave the vibrations, and relaxed with its cell in r²SCAN (our DFT code). The gap with vibrations is from one snapshot, so its difference from the gap at rest is noisy. A gap is at Γ. It passes over one filled level for every 20 anions, and up to as many empty ones that are spread over fewer than ten atoms. The optical permittivity is from r²SCAN in VASP.", "check_against_measurements": {"summary": "This method failed its check, against internal photoemission from one group on 12 channels and photoemission from seven groups on silicon. Between channels, a change in the insulator's conduction edge over the channel's valence edge was 0.68 eV off (root mean square), where 0.5 was allowed and predicting no change gives 0.70. A change of insulator was 0.69 eV off for electrons, against 0.64, and 0.87 for holes, against 0.92. Without silica, both were about twice as far off as predicting no change. Against internal photoemission, the conduction edges of insulators other than silica lay 0.5 eV too low on silicon, on average, and 0.5 eV too high on germanium. Barriers for holes were 0.7 eV too high on average, and Al₂O₃'s and HfO₂'s on silicon 0.9 to 2.3 eV too high. Nine of the alloy channels weren't compared, SiGe among them. The channel's gap, which the barrier for electrons subtracts, is unchecked, as are the density, the permittivity and the bonds.", "properties": {}}, "caveats": ["By our own rule, a cell is partly crystallised if its cations' strongest Bragg peak is over half a perfect crystal's. Glassy ones have 0.15 to 0.4 of it, and some lie between.", "The hybrid's gaps of these glasses can miss those of real films by about 2 eV either way. Silica's is 9.9 eV against a measured 8.9 (Afanas'ev and Stesmans, 2000)."], "quench_ps": 13.8, "partly_crystallised": false, "density_g_cm3": 2.529, "optical_permittivity_zz": 2.652, "gap_ev": {"r2scan": 3.86, "hse06": 5.084, "dielectric_dependent_pbe0": 7.115, "dielectric_dependent_pbe0_with_vibrations": 6.617}, "cations": {"Si": {"anions_around": 4.0, "median_bond_angstrom": 1.627}, "Ti": {"anions_around": 5.125, "median_bond_angstrom": 1.889}}, "largest_force_left_ev_angstrom": 0.05, "structure_from_learned_potential": {"lattice_angstrom": [[11.811, 0.0, 0.0], [0.0, 11.811, 0.0], [0.0, 0.0, 11.811]], "sites_fractional": [["N", 0.7524, 0.1427, 0.4939], ["O", 0.1519, 0.9967, 0.6443], ["O", 0.9737, 0.7624, 0.4024], ["O", 0.745, 0.2492, 0.9106], ["Si", 0.4697, 0.6778, 0.8918], ["Si", 0.8608, 0.0482, 0.51], ["Si", 0.0522, 0.6715, 0.3336], ["Si", 0.0698, 0.4227, 0.1647], ["O", 0.4035, 0.2012, 0.1457], ["O", 0.3193, 0.603, 0.5771], ["O", 0.3748, 0.0038, 0.6649], ["Si", 0.6849, 0.2681, 0.0357], ["O", 0.1746, 0.7376, 0.3189], ["O", 0.899, 0.3934, 0.8524], ["Si", 0.0835, 0.1934, 0.1036], ["Ti", 0.877, 0.5748, 0.0842], ["Si", 0.781, 0.3394, 0.8094], ["O", 0.3524, 0.4122, 0.1705], ["O", 0.2989, 0.5194, 0.3609], ["Si", 0.3791, 0.5788, 0.4543], ["O", 0.9341, 0.7064, 0.0013], ["Si", 0.0663, 0.9899, 0.166], ["O", 0.6124, 0.0213, 0.6449], ["Si", 0.4509, 0.1692, 0.0232], ["O", 0.3507, 0.6293, 0.1662], ["O", 0.3767, 0.0603, 0.9842], ["Si", 0.3811, 0.2969, 0.2378], ["O", 0.6953, 0.3686, 0.3848], ["O", 0.4893, 0.5021, 0.4736], ["O", 0.9081, 0.3765, 0.4809], ["O", 0.5128, 0.9667, 0.8308], ["O", 0.1765, 0.7048, 0.0416], ["O", 0.7637, 0.7481, 0.2792], ["Si", 0.0183, 0.4197, 0.4095], ["O", 0.7219, 0.9219, 0.8173], ["O", 0.4088, 0.7024, 0.4063], ["N", 0.9877, 0.1129, 0.1837], ["O", 0.4909, 0.1787, 0.7439], ["O", 0.963, 0.8859, 0.1868], ["Si", 0.6709, 0.0281, 0.0453], ["Si", 0.9918, 0.3574, 0.9445], ["Si", 0.4908, 0.0448, 0.7236], ["O", 0.2907, 0.2823, 0.7613], ["Ti", 0.0396, 0.7671, 0.0802], ["N", 0.6751, 0.4387, 0.8211], ["O", 0.629, 0.38, 0.5907], ["O", 0.7536, 0.5701, 0.9933], ["N", 0.9865, 0.4576, 0.0514], ["Si", 0.5939, 0.4552, 0.7024], ["O", 0.5528, 0.804, 0.2813], ["Si", 0.1661, 0.2465, 0.803], ["Si", 0.882, 0.1567, 0.0947], ["Ti", 0.6745, 0.4408, 0.2426], ["O", 0.1111, 0.3494, 0.8745], ["O", 0.0987, 0.9217, 0.0431], ["O", 0.3559, 0.3276, 0.5076], ["O", 0.7832, 0.2452, 0.1341], ["O", 0.9855, 0.0998, 0.53], ["Si", 0.6181, 0.0851, 0.5025], ["Si", 0.6065, 0.7047, 0.5917], ["O", 0.3922, 0.7432, 0.9834], ["Ti", 0.2301, 0.0176, 0.9619], ["O", 0.6353, 0.7017, 0.4576], ["Si", 0.64, 0.7025, 0.3172], ["O", 0.1602, 0.5194, 0.1956], ["O", 0.6079, 0.5785, 0.2691], ["O", 0.5729, 0.9704, 0.4433], ["O", 0.799, 0.2936, 0.6822], ["Ti", 0.8805, 0.8421, 0.3147], ["O", 0.8056, 0.5027, 0.2067], ["N", 0.5963, 0.1491, 0.042], ["O", 0.831, 0.9725, 0.6233], ["Si", 0.72, 0.9242, 0.6821], ["Si", 0.1067, 0.1163, 0.5927], ["O", 0.5255, 0.5633, 0.9412], ["O", 0.9997, 0.386, 0.2768], ["Si", 0.4224, 0.2879, 0.7949], ["O", 0.3363, 0.9057, 0.3717], ["N", 0.6204, 0.9039, 0.0282], ["O", 0.5741, 0.7574, 0.854], ["O", 0.2983, 0.8434, 0.1628], ["Si", 0.3043, 0.7291, 0.0861], ["Si", 0.239, 0.8586, 0.2875], ["Ti", 0.5062, 0.3449, 0.4669], ["Si", 0.2937, 0.5216, 0.2243], ["Si", 0.362, 0.7054, 0.6565], ["Si", 0.2591, 0.9343, 0.7016], ["O", 0.2776, 0.2558, 0.3181], ["O", 0.5325, 0.1877, 0.5015], ["O", 0.043, 0.5565, 0.4064], ["O", 0.4699, 0.4046, 0.7399], ["Si", 0.6079, 0.8844, 0.8911], ["O", 0.6027, 0.5886, 0.6627], ["O", 0.1775, 0.0933, 0.1046], ["Si", 0.2419, 0.2787, 0.4492], ["O", 0.3904, 0.6575, 0.7811], ["N", 0.6326, 0.396, 0.0674], ["O", 0.0916, 0.208, 0.6946], ["O", 0.694, 0.7983, 0.639], ["O", 0.1443, 0.3113, 0.1309], ["Si", 0.6435, 0.4926, 0.9574], ["O", 0.1439, 0.956, 0.2756], ["O", 0.1776, 0.1363, 0.8854], ["O", 0.8545, 0.9642, 0.4007], ["O", 0.1322, 0.3613, 0.4584], ["Ti", 0.4732, 0.8439, 0.4048], ["O", 0.2011, 0.1599, 0.5045], ["O", 0.8055, 0.0474, 0.0553], ["Ti", 0.7701, 0.3119, 0.5219], ["O", 0.9926, 0.6639, 0.2054], ["O", 0.2704, 0.8062, 0.6539], ["O", 0.4949, 0.3267, 0.3097], ["O", 0.4368, 0.2729, 0.9317], ["O", 0.2453, 0.9254, 0.8374], ["O", 0.4802, 0.7646, 0.6026], ["N", 0.9774, 0.2243, 0.0056]]}, "structure_after_r2scan": {"lattice_angstrom": [[11.841, -0.249, 0.146], [-0.249, 11.838, 0.272], [0.146, 0.272, 11.637]], "sites_fractional": [["N", 0.7607, 0.1456, 0.4855], ["O", 0.1496, 0.9868, 0.6441], ["O", 0.9774, 0.7565, 0.4154], ["O", 0.7407, 0.2453, 0.9176], ["Si", 0.4691, 0.6718, 0.8906], ["Si", 0.8648, 0.0509, 0.5063], ["Si", 0.0592, 0.6733, 0.3463], ["Si", 0.0695, 0.4237, 0.1602], ["O", 0.4016, 0.211, 0.1456], ["O", 0.3165, 0.6023, 0.5767], ["O", 0.3744, 0.0002, 0.6584], ["Si", 0.6825, 0.2627, 0.0454], ["O", 0.1835, 0.7407, 0.3307], ["O", 0.8958, 0.3914, 0.8475], ["Si", 0.0776, 0.1938, 0.1042], ["Ti", 0.8726, 0.5666, 0.0674], ["Si", 0.7759, 0.3354, 0.81], ["O", 0.3588, 0.4257, 0.1629], ["O", 0.3006, 0.5174, 0.3615], ["Si", 0.3796, 0.5797, 0.4534], ["O", 0.9321, 0.7089, 0.0094], ["Si", 0.068, 0.9917, 0.1724], ["O", 0.6106, 0.024, 0.6409], ["Si", 0.4491, 0.1678, 0.0268], ["O", 0.3499, 0.6425, 0.1717], ["O", 0.3721, 0.0596, 0.9924], ["Si", 0.3851, 0.3091, 0.232], ["O", 0.6922, 0.3722, 0.383], ["O", 0.489, 0.5062, 0.475], ["O", 0.909, 0.374, 0.486], ["O", 0.5049, 0.9646, 0.8314], ["O", 0.176, 0.7122, 0.0418], ["O", 0.772, 0.7438, 0.2795], ["Si", 0.0237, 0.417, 0.413], ["O", 0.7151, 0.9287, 0.8199], ["O", 0.4139, 0.7047, 0.4011], ["N", 0.9826, 0.1069, 0.19], ["O", 0.4864, 0.1768, 0.7373], ["O", 0.9666, 0.882, 0.1964], ["Si", 0.6602, 0.022, 0.0542], ["Si", 0.9893, 0.3557, 0.9389], ["Si", 0.4875, 0.0436, 0.7199], ["O", 0.2897, 0.2777, 0.7583], ["Ti", 0.0403, 0.7665, 0.0893], ["N", 0.6718, 0.432, 0.8182], ["O", 0.6347, 0.3892, 0.5859], ["O", 0.7536, 0.5658, 0.976], ["N", 0.9886, 0.456, 0.0435], ["Si", 0.5952, 0.457, 0.6983], ["O", 0.5657, 0.8106, 0.2759], ["Si", 0.162, 0.2417, 0.799], ["Si", 0.8757, 0.1507, 0.1038], ["Ti", 0.6666, 0.4444, 0.2424], ["O", 0.1065, 0.3454, 0.8626], ["O", 0.0988, 0.9242, 0.0483], ["O", 0.3614, 0.3238, 0.5063], ["O", 0.7802, 0.239, 0.142], ["O", 0.9929, 0.0979, 0.5209], ["Si", 0.6236, 0.0894, 0.4952], ["Si", 0.6053, 0.7109, 0.592], ["O", 0.3925, 0.7409, 0.9772], ["Ti", 0.226, 0.0157, 0.9651], ["O", 0.6369, 0.7055, 0.4569], ["Si", 0.643, 0.7048, 0.3148], ["O", 0.1643, 0.518, 0.1893], ["O", 0.6064, 0.5828, 0.2672], ["O", 0.5775, 0.9779, 0.4345], ["O", 0.789, 0.285, 0.6843], ["Ti", 0.8844, 0.837, 0.3278], ["O", 0.8028, 0.507, 0.2], ["N", 0.59, 0.1426, 0.0539], ["O", 0.8319, 0.9826, 0.6288], ["Si", 0.7165, 0.9307, 0.6835], ["Si", 0.1092, 0.108, 0.5912], ["O", 0.5251, 0.5578, 0.941], ["O", 0.9998, 0.3901, 0.2795], ["Si", 0.4211, 0.2833, 0.7891], ["O", 0.3471, 0.9103, 0.3635], ["N", 0.6081, 0.8991, 0.0322], ["O", 0.573, 0.7581, 0.8509], ["O", 0.2989, 0.8521, 0.1552], ["Si", 0.3037, 0.7368, 0.0836], ["Si", 0.2454, 0.8632, 0.2862], ["Ti", 0.5122, 0.3516, 0.4649], ["Si", 0.2949, 0.5256, 0.2226], ["Si", 0.3592, 0.7019, 0.6576], ["Si", 0.2574, 0.9288, 0.7024], ["O", 0.2789, 0.2674, 0.3149], ["O", 0.5457, 0.1948, 0.4971], ["O", 0.0532, 0.5529, 0.417], ["O", 0.4688, 0.4034, 0.7316], ["Si", 0.5988, 0.8846, 0.8939], ["O", 0.6035, 0.593, 0.6655], ["O", 0.1716, 0.0975, 0.1079], ["Si", 0.2454, 0.2792, 0.4489], ["O", 0.39, 0.6474, 0.7817], ["N", 0.632, 0.3901, 0.0701], ["O", 0.0909, 0.1974, 0.6918], ["O", 0.6909, 0.8079, 0.636], ["O", 0.1393, 0.3124, 0.1292], ["Si", 0.6399, 0.486, 0.9532], ["O", 0.1485, 0.9549, 0.2796], ["O", 0.1704, 0.1337, 0.8886], ["O", 0.8543, 0.9601, 0.4058], ["O", 0.1332, 0.3537, 0.4609], ["Ti", 0.48, 0.8478, 0.3976], ["O", 0.2093, 0.1552, 0.5043], ["O", 0.7943, 0.0417, 0.0703], ["Ti", 0.7691, 0.3097, 0.5231], ["O", 0.0065, 0.6648, 0.2174], ["O", 0.269, 0.8001, 0.6624], ["O", 0.4989, 0.3405, 0.3031], ["O", 0.4418, 0.2691, 0.9265], ["O", 0.244, 0.9273, 0.8411], ["O", 0.4788, 0.7652, 0.6001], ["N", 0.9715, 0.2227, 0.0078]]}, "run_times": ["r²SCAN and HSE06 on the channel's crystal in our DFT code (8 atoms): 64 s on 16 vCPUs (AMD EPYC).", "melt, quench and vibrations of the glass with PET-MAD, 6 runs (116 atoms): 2,561 to 2,648 s each on 4 vCPUs (AMD EPYC).", "r²SCAN relaxation of the glass in our DFT code, 6 runs (116 atoms): 139 to 370 s each on 16 vCPUs (Intel Xeon).", "levels of the glass in our DFT code, once with HSE06 and twice with dielectric-dependent PBE0, 6 runs (116 atoms): 276 to 743 s each on 16 vCPUs (Intel Xeon).", "melt and quench of the insulator on the channel with PET-MAD, 10 runs (274 atoms): 931 to 1,778 s each on 16 vCPUs (AMD EPYC, Intel Xeon).", "r²SCAN relaxation of the stack in our DFT code, 10 runs (274 atoms): 431 to 976 s each on 16 vCPUs (AMD EPYC, Intel Xeon)."]}